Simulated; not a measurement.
{"formula": "NH4Co(HCO2)Cl2", "space_group": "C2/c", "property": "refractive index and optical absorption", "method": {"name": "r²SCAN+U+rVV10 by independent particles, moved to HSE06's gap, without excitons, local fields, phonons or spin–orbit coupling", "program": "dft", "known_error": "We have no test on magnets, and in our tests on 54 other crystals with direct gaps over 1.2 eV, it missed the refractive index measured below the gap by 3% on average."}, "notes": ["In a magnet one shift for all transitions is crude, and those within an ion's own shell, which colour many such crystals, are missing. Local fields would lower the index and the absorption most for light polarised perpendicular to its chains.", "The onsets share the error of HSE06's gap. In our tests on 44 magnetic insulators of 3d metals, HSE06 missed the measured gap, mostly an edge of absorption, by 0.7 eV on average, and was usually too wide.", "Coordinates of k are in the reciprocal axes of the conventional cell.", "The remaining notes are on the crystal's structure and ground state.", "In our tests on oxides, the gap in r²SCAN with a U missed measured ones by 0.5 eV on average, and was about as often too wide as too narrow.", "r²SCAN+U+rVV10 can choose the wrong magnetic order, or give one to a crystal that really has none."], "caution": "Some of these results are doubtful; see the notes after them.", "values": {"refractive_index_at_long_wavelengths": 1.68, "electronic_permittivity": 2.82, "refractive_index_at_589_nm": 1.7, "refractive_index_at_589_nm_by_polarisation": {"nearly perpendicular to the bc plane": 1.65, "along b": 1.66, "at 7° from c": 1.79}, "birefringence_at_long_wavelengths": 0.134, "birefringence_at_589_nm": 0.142, "abbe_number": 44, "onset_of_direct_absorption_at_1_per_μm_eV": 4.57, "onset_above_band_gap_eV": 0.09, "onset_of_direct_absorption_at_10_per_μm_eV": 5.53, "direct_absorption_at_589_nm_per_μm": 0, "efficiency_of_an_ideal_solar_cell_0.5_μm_thick_by_direct_absorption_percent": 0.0}, "structure": {"cell": {"a": 7.564, "b": 11.293, "c": 6.82, "beta": 108.15}, "sites": [["N", "4e", 0, 0.3223, 0.25], ["H", "4e", 0, 0.6767, 0.25], ["H", "8f", 0.0191, 0.2698, 0.3797], ["H", "8f", 0.1127, 0.3763, 0.2677], ["Co", "4a", 0, 0, 0], ["C", "4e", 0, 0.7739, 0.25], ["O", "8f", 0.0137, 0.1762, 0.5901], ["Cl", "8f", 0.2347, 0.0443, 0.3315]], "relaxed_in": "r²SCAN+U+rVV10 (U = 2.3 eV on Co)", "starting_structure": "a calculated one from the Materials Project"}, "ground_state": {"method": "r²SCAN+U+rVV10", "program": "dft", "energy_above_hull_meV_per_atom": 51, "magnetic_order": "antiferromagnetic"}, "notes_on_the_results": {"notes": ["Every transition is moved up by 1.09 eV, which makes the least direct gap 4.53 eV, as in HSE06. The band gap in HSE06 is 4.48 eV, and without phonons nothing is absorbed between the two.", "The transition across r²SCAN+U+rVV10's least direct gap, at the zone-boundary point k = (0.5, 0.5, 0), is forbidden or nearly so: its Kane energy 2|p|²/m is under 0.01 eV. No transition at that point up to 3.0 eV higher has a mean Kane energy of 1 eV.", "Some polarisation reaches 1 per μm at 4.54 eV, but from 5.14 to 5.41 eV none does, and only at 5.46 eV do they all. The first polarisation lies at 30° from c and the last at 43° from c, 13° apart. In between, the strongest absorption falls back to 0.01 per μm, at 5.31 eV.", "Up to 12 eV, the mean ε₂, smoothed, has 5 peaks, of which the lowest in energy and the most prominent are 0.73 at 5.7 eV, 1.6 at 6.6 eV, 1.7 at 7.3 eV and 2.2 at 8.1 eV.", "A weaker band lies below the main absorption, and the onset at 1 per μm may be either's."]}, "run_times": {"this_property": ["HSE06 single point with band energies (24 atoms, 3×3×3 k-mesh, bands at 7 k-points, spin-polarised): 74 s on 16 vCPUs (AMD EPYC).", "r²SCAN+U+rVV10 single point with independent-particle optics, 2 runs (24 atoms, 150 k-points, spin-polarised): 1.8 min (1 k-point for the optics, 46 empty bands) and 15 min (74 empty bands) on 16 vCPUs (AMD EPYC).", "Together these used 4.9 vCPU-hours."]}}